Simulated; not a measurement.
{"material": "amorphous SiO₂/largely crystalline HfO₂ with an oxide layer of 75% Na and 25% Sn", "family": "dipole layers between amorphous silica and largely crystalline hafnia", "design": {"dopant": "Sn", "codopant": "Na", "share": 75}, "added_cations_1e14_per_cm2": {"Na": 5.44, "Sn": 1.81}, "method": "Learned potentials made this structure. NEP89 quenched the two films, and PET-MAD relaxed them, and then, with every mass set to 25 u, melted the middle of the stack at 5000 K, held it at 3200 K for 4.5 ps, cooled it to 1400 K in 9 ps and then to 100 K, and relaxed it. r²SCAN at 500 eV (PAW, Γ point, dipole correction) then relaxed it for up to 12 steps, towards 0.12 eV/Å. Atoms tagged 0 stayed where the potentials put them, and those tagged 2 moved as one body. The undoped stacks' and crystalline oxides' values were calculated beforehand in the DFT code, with the same PAW files. A threshold shift is the vacuum step of a blank, which is the same stack with a layer of HfO₂, less this stack's.", "check_against_measurements": "This method missed its check: for six elements, differences between mean shifts were 0.32 V off, where 0.25 was allowed and predicting no change gives 0.44. That supports a large change's direction, and not its size. The other quantities are unchecked. No measured shift was compared for Na. No measured shift was compared for Sn.", "limits": "There is no silicon channel, gate metal or fixed charge, and the layer was put at the interface by hand. The potentials have no explicit long-range electrostatics. PET-MAD's energies favour large dipoles more than r²SCAN's do, so it probably exaggerates differences between layers. The slab's free faces can set its gap. The melt's height is fixed by an assumed volume for each oxide, which the added thickness mostly repeats.", "note": "This is one small glass. Its step scatters from glass to glass by 0.6 to 1.2 V, depending on the layer, so only the mean of many is a prediction. A state's shares are as the DFT code divides it among the atoms, and another division would give other shares.", "zero_of_the_shifts": "The blank only adds HfO₂ to HfO₂, which should shift nothing, yet its vacuum step lies 0.26 ± 0.05 V from that of the stack with no layer, for an unknown cause. So the zero of these shifts is unsure by about that much, and those from the blank were mostly more negative than the measured ones.", "threshold_shift_of_all_cells_V": {"mean": -1.238, "standard_error": 0.077, "cells": 121, "mean_from_the_stack_with_no_layer": -0.966}, "r2SCAN": {"vacuum_step_hafnia_less_silica_eV": -0.63, "slab_gap_eV": 2.28, "highest_filled_state_shares": {"O": 0.95, "Si": 0.0, "Hf": 0.05, "Sn": 0.0, "Na": 0.0}, "lowest_empty_state_shares": {"O": 0.55, "Si": 0.03, "Hf": 0.02, "Sn": 0.39, "Na": 0.01}, "threshold_shift_V": -0.144, "largest_force_left_eV_per_angstrom": 0.822, "dopants": {"Na": {"effective_coordination_number": 3.84, "oxygen_bond_angstrom": 2.339, "share_of_its_oxygens_on_Si": 0.7, "share_of_its_oxygens_on_Hf": 0.35}, "Sn": {"effective_coordination_number": 4.07, "oxygen_bond_angstrom": 1.991, "share_of_its_oxygens_on_Si": 0.5, "share_of_its_oxygens_on_Hf": 0.62}}, "Si_O_Si_bridges": 44, "oxygens_on_one_Si": 9, "O_O_bonds": 0}, "structure_from_the_learned_potentials": {"cell_angstrom": [10.5, 10.5, 28.0], "elements": "O O O O O O Si O O O O Si O Si O O O O O O Si Si O O O Si O O Si Si O O Si O O O Si Si O O O Si O Si O Si O O O O O Si Si Si O O Si Si O Si O Si O Si O O O Si O O O Si O O O Hf O O O Hf Hf Hf O O O Hf Hf O O O O O O O O O O O Hf O O Hf O Hf O Hf O O Hf Hf O O Hf O O Hf Hf Hf O O O O O Hf Hf Hf O O O O O O Hf O O O Hf Hf O O Hf Hf O O O Sn Na O O Na Na Na Na Na O O O Sn O", "tags": "100011010110110101000100011010111101001101001011100110001101101100100010121122221211212212122221111112212112212121122112222121111212211211122212111111111111111", "positions_angstrom": [[2.339, 4.011, 17.079], [0.661, 9.747, 7.978], [6.392, 0.08, 5.714], [7.056, 6.276, 7.603], [9.988, 1.679, 11.459], [6.589, 4.484, 9.577], [3.548, 4.322, 8.225], [2.119, 1.445, 11.782], [1.014, 5.761, 5.356], [1.451, 9.687, 10.623], [4.251, 7.712, 10.791], [2.032, 4.522, 5.654], [4.874, 5.262, 11.501], [7.582, 9.035, 9.491], [0.21, 8.219, 5.86], [8.604, 2.225, 9.287], [8.786, 9.761, 6.703], [3.542, 5.515, 9.311], [6.623, 9.384, 8.128], [3.448, 2.837, 8.873], [7.683, 5.137, 8.534], [5.143, 8.998, 11.472], [4.848, 4.446, 7.256], [6.923, 8.059, 5.778], [3.56, 4.6, 5.003], [9.873, 6.785, 9.179], [5.551, 0.061, 10.882], [0.083, 6.417, 7.767], [1.5, 10.45, 9.203], [8.781, 2.547, 7.728], [8.925, 8.107, 9.109], [2.447, 5.861, 11.715], [2.156, 10.234, 12.057], [3.671, 9.684, 12.128], [0.452, 0.403, 5.6], [1.106, 3.797, 10.891], [10.4, 6.648, 6.157], [6.131, 1.59, 6.281], [0.523, 6.545, 10.264], [10.312, 5.477, 12.555], [1.228, 3.154, 5.206], [0.886, 5.406, 11.427], [7.602, 1.926, 6.84], [0.953, 1.858, 6.167], [8.426, 10.312, 10.056], [5.069, 4.354, 5.649], [8.754, 5.686, 9.61], [6.638, 8.357, 10.601], [7.51, 1.62, 11.685], [2.431, 1.623, 6.776], [10.278, 2.245, 7.221], [0.934, 2.18, 10.911], [8.654, 1.299, 10.619], [3.51, 1.493, 7.968], [5.62, 2.829, 5.329], [5.017, 1.381, 7.434], [6.101, 4.251, 11.143], [5.91, 1.375, 11.749], [8.871, 6.285, 5.67], [3.755, 6.192, 10.79], [0.974, 1.484, 9.428], [7.275, 6.494, 6.012], [7.107, 4.502, 12.363], [2.318, 4.526, 15.436], [2.263, 4.556, 7.266], [8.531, 4.134, 7.596], [5.32, 2.79, 11.174], [10.399, 9.663, 6.533], [6.222, 5.468, 5.257], [3.064, 0.186, 8.778], [1.442, 9.964, 13.436], [7.186, 9.444, 6.593], [7.525, 9.146, 19.034], [3.995, 10.183, 22.985], [4.049, 6.623, 19.347], [9.233, 7.994, 18.854], [9.232, 2.536, 20.984], [7.492, 7.743, 22.94], [7.497, 10.186, 22.988], [5.743, 3.784, 22.568], [5.753, 2.732, 18.778], [7.494, 1.126, 21.462], [9.287, 1.353, 17.362], [7.483, 1.364, 19.278], [3.993, 2.49, 22.935], [0.464, 0.062, 17.785], [3.998, 6.37, 21.462], [9.244, 0.006, 21.174], [0.56, 3.866, 18.974], [3.992, 4.933, 22.993], [2.094, 9.332, 17.254], [2.238, 2.53, 20.982], [0.498, 4.93, 22.997], [9.24, 7.784, 20.982], [5.746, 0.007, 21.17], [7.482, 3.874, 19.012], [0.47, 9.155, 19.228], [7.332, 10.149, 15.434], [2.28, 2.719, 18.782], [7.526, 6.608, 19.29], [7.51, 5.446, 15.384], [5.747, 9.035, 22.56], [5.74, 2.534, 20.979], [4.085, 5.404, 17.598], [7.493, 4.935, 22.997], [9.232, 2.772, 18.793], [5.757, 6.647, 17.373], [0.488, 2.488, 22.938], [9.242, 3.785, 22.572], [5.748, 8.01, 18.854], [5.746, 5.254, 21.178], [4.008, 10.275, 15.457], [7.494, 6.373, 21.467], [5.762, 4.125, 17.188], [3.937, 9.125, 19.051], [2.248, 9.032, 22.56], [0.498, 6.367, 21.465], [7.477, 0.062, 17.504], [0.91, 5.368, 15.552], [2.254, 7.779, 20.975], [7.487, 2.492, 22.94], [4.002, 7.741, 22.933], [9.246, 5.258, 21.185], [2.221, 8.003, 18.867], [3.994, 1.121, 21.46], [0.437, 5.388, 17.564], [0.427, 6.619, 19.324], [9.247, 4.153, 17.245], [0.51, 1.363, 19.354], [0.503, 7.738, 22.932], [3.965, 1.351, 19.272], [2.246, 5.252, 21.175], [9.245, 9.037, 22.565], [2.161, 1.319, 17.307], [9.328, 9.359, 17.256], [0.496, 10.179, 22.991], [7.499, 5.334, 17.497], [3.986, 0.025, 17.534], [3.99, 3.882, 19.014], [2.242, 0.004, 21.171], [0.493, 1.12, 21.465], [2.244, 3.784, 22.568], [2.262, 6.551, 17.526], [5.747, 7.783, 20.975], [2.328, 3.394, 14.352], [6.01, 4.445, 14.481], [8.316, 6.339, 11.891], [3.71, 5.426, 15.51], [5.719, 9.369, 17.361], [2.266, 1.237, 14.712], [3.322, 3.431, 12.393], [8.474, 8.029, 15.51], [2.4, 8.505, 14.896], [9.624, 4.536, 14.418], [5.727, 1.355, 17.315], [5.839, 8.767, 12.993], [9.256, 6.676, 17.298], [5.658, 10.155, 14.416], [5.472, 1.293, 13.304]]}, "structure_after_r2SCAN": {"cell_angstrom": [10.5, 10.5, 28.0], "elements": "O O O O O O Si O O O O Si O Si O O O O O O Si Si O O O Si O O Si Si O O Si O O O Si Si O O O Si O Si O Si O O O O O Si Si Si O O Si Si O Si O Si O Si O O O Si O O O Si O O O Hf O O O Hf Hf Hf O O O Hf Hf O O O O O O O O O O O Hf O O Hf O Hf O Hf O O Hf Hf O O Hf O O Hf Hf Hf O O O O O Hf Hf Hf O O O O O O Hf O O O Hf Hf O O Hf Hf O O O Sn Na O O Na Na Na Na Na O O O Sn O", "tags": "100011010110110101000100011010111101001101001011100110001101101100100010121122221211212212122221111112212112212121122112222121111212211211122212111111111111111", "positions_angstrom": [[3.089, 4.105, 16.37], [0.661, 9.747, 7.978], [6.392, 0.08, 5.714], [7.056, 6.276, 7.603], [9.929, 1.604, 11.496], [6.609, 4.45, 9.584], [3.548, 4.322, 8.225], [2.012, 1.271, 11.834], [1.014, 5.761, 5.356], [1.418, 9.563, 10.545], [4.251, 7.67, 10.753], [2.032, 4.522, 5.654], [4.874, 5.22, 11.458], [7.587, 8.993, 9.456], [0.21, 8.219, 5.86], [8.642, 2.21, 9.281], [8.786, 9.761, 6.703], [3.533, 5.493, 9.315], [6.623, 9.384, 8.128], [3.448, 2.837, 8.873], [7.683, 5.137, 8.534], [5.163, 8.933, 11.418], [4.848, 4.446, 7.256], [6.923, 8.059, 5.778], [3.56, 4.6, 5.003], [9.874, 6.765, 9.171], [5.525, -0.012, 10.826], [0.083, 6.417, 7.767], [1.505, 10.42, 9.18], [8.781, 2.547, 7.728], [8.936, 8.086, 9.077], [2.442, 5.809, 11.692], [2.087, 10.034, 11.992], [3.637, 9.6, 12.084], [0.452, 0.403, 5.6], [1.074, 3.708, 10.939], [10.4, 6.648, 6.157], [6.131, 1.59, 6.281], [0.574, 6.496, 10.198], [10.263, 5.518, 12.452], [1.228, 3.154, 5.206], [0.876, 5.376, 11.374], [7.602, 1.926, 6.84], [0.953, 1.858, 6.167], [8.431, 10.26, 10.048], [5.069, 4.354, 5.649], [8.743, 5.682, 9.63], [6.642, 8.29, 10.54], [7.47, 1.639, 11.565], [2.431, 1.623, 6.776], [10.278, 2.245, 7.221], [0.871, 2.078, 10.955], [8.642, 1.251, 10.573], [3.51, 1.493, 7.968], [5.62, 2.829, 5.329], [5.017, 1.381, 7.434], [6.016, 4.151, 11.062], [5.897, 1.318, 11.654], [8.871, 6.285, 5.67], [3.742, 6.171, 10.779], [0.952, 1.436, 9.463], [7.275, 6.494, 6.012], [6.959, 4.308, 12.398], [3.008, 4.503, 14.734], [2.263, 4.556, 7.266], [8.531, 4.134, 7.596], [5.278, 2.698, 11.013], [10.399, 9.663, 6.533], [6.222, 5.468, 5.257], [3.064, 0.186, 8.778], [1.349, 9.606, 13.339], [7.186, 9.444, 6.593], [8.154, 9.248, 18.285], [4.633, 10.273, 22.249], [4.645, 6.717, 18.621], [9.885, 8.1, 18.122], [9.87, 2.626, 20.248], [8.129, 7.833, 22.204], [8.135, 10.276, 22.252], [6.38, 3.874, 21.832], [6.391, 2.741, 18.07], [8.132, 1.216, 20.727], [9.916, 1.468, 16.646], [8.129, 1.491, 18.537], [4.631, 2.58, 22.199], [1.11, 0.157, 17.099], [4.636, 6.46, 20.726], [9.882, 0.096, 20.438], [1.207, 3.983, 18.184], [4.63, 5.024, 22.257], [2.69, 9.4, 16.637], [2.876, 2.62, 20.247], [1.136, 5.02, 22.262], [9.877, 7.874, 20.246], [6.384, 0.097, 20.435], [8.033, 3.995, 18.134], [1.084, 9.267, 18.559], [8.077, 10.339, 14.726], [2.916, 2.802, 18.095], [8.195, 6.721, 18.515], [7.946, 5.576, 14.652], [6.385, 9.125, 21.824], [6.378, 2.624, 20.244], [4.659, 5.499, 16.992], [8.13, 5.025, 22.261], [9.854, 2.873, 18.063], [6.361, 6.621, 16.698], [1.126, 2.578, 22.202], [9.879, 3.875, 21.836], [6.407, 8.091, 18.116], [6.384, 5.344, 20.442], [4.434, 10.159, 14.967], [8.132, 6.464, 20.732], [6.294, 4.106, 16.182], [4.613, 9.183, 18.363], [2.886, 9.122, 21.825], [1.136, 6.458, 20.729], [8.185, 0.145, 16.774], [1.611, 5.328, 14.791], [2.892, 7.869, 20.24], [8.125, 2.582, 22.205], [4.639, 7.831, 22.197], [9.884, 5.348, 20.45], [2.833, 8.077, 18.171], [4.632, 1.211, 20.724], [1.081, 5.49, 16.806], [1.088, 6.719, 18.538], [9.89, 4.256, 16.472], [1.134, 1.509, 18.618], [1.141, 7.828, 22.196], [4.603, 1.465, 18.568], [2.884, 5.342, 20.439], [9.883, 9.127, 21.83], [2.813, 1.411, 16.629], [10.014, 9.464, 16.54], [1.134, 10.269, 22.255], [8.211, 5.516, 16.747], [4.563, 0.084, 16.921], [4.693, 3.977, 18.312], [2.88, 0.094, 20.436], [1.131, 1.21, 20.729], [2.882, 3.874, 21.832], [2.932, 6.653, 16.725], [6.385, 7.873, 20.24], [3.178, 3.309, 13.754], [6.262, 4.681, 14.266], [8.226, 6.362, 12.001], [4.442, 5.473, 14.691], [6.366, 9.376, 16.521], [3.09, 1.173, 14.081], [3.25, 3.33, 11.602], [10.223, 8.648, 14.344], [3.139, 8.393, 14.387], [10.014, 4.278, 14.16], [6.349, 1.36, 16.616], [5.876, 8.633, 12.899], [9.917, 6.776, 16.507], [6.216, 10.089, 14.218], [5.587, 1.252, 13.218]]}, "run_times": ["melt and quench of 2 cells with the learned potential PET-MAD, 64 runs (159 atoms): 3,221 to 5,228 s each on 4 vCPUs (AMD EPYC, Intel Xeon).", "r²SCAN relaxation, 124 runs (159 atoms): 97 to 925 s each on 16 vCPUs (AMD EPYC, Intel Xeon).", "HSE06 single point, 4 runs (159 atoms): 355 to 766 s each on 16 vCPUs (AMD EPYC, Intel Xeon)."]}